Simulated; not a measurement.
{"series": "On amorphous Al₂O₃ with 7.2 F per nm², MCl₃ hands one Cl to one Al atom, and leaves with one of the surface's halogen atoms", "what_changes": "the central atom M", "about": "These values are gathered from the members' own records, and the series may have further members that aren't given here. A pair of members is compared in the methods that have both. The methods disagree on it if two put it in opposite orders, each by more than any stated margin, and it's otherwise too close to tell if one is within that margin. Signs are counted likewise. A percentage is null where the mean size is within the margin. Agreement between methods doesn't show that they're right.", "quantities": [{"quantity": "the barrier from the lowest earlier minimum on the surface to the saddle, in eV", "methods_and_checks": ["A model of a step in thermal atomic layer etching. Materials and reagents are varied systematically, so this pair needn't be a known or workable etch. A star marks what is bound to the surface. Each gas is the one written molecule, though some would condense or form dimers, as those of Al and Ga do strongly. Plane-wave PAW DFT on slabs in the DFT code, with no zero-point terms. A learned potential proposed the structures, r²SCAN+rVV10 converged them, and any other method is a single point on those. This sort missed our check against the temperatures at which chlorosilanes begin to exchange Cl for F on fluoride powders, which tests only an order. Over 14 cases, the path's highest point over the free reagent in r²SCAN+rVV10 put 16 of 22 like pairs (73%) in the measured order, where the mark was 75% and chance gives 50%. No other reagent or sort of surface was tested. Si(CH₃)₄, which doesn't react, lay above SiCl₄ on 5 of the 5 fluorides that have both values, where the mark was 5 of 6. No single step's measured barrier was found. RPBE has no dispersion term, so can put a state that dispersion binds, as it does a large adsorbed molecule, far too high. The methods' agreement is therefore also counted without it. A search with twice the effort and another seed led DFT to a highest saddle or a product over 0.1 eV lower in 8 of 28 repeated cases (by up to 1.19 eV), and to another sort of outcome in 3. On bare oxides alone, it found a lower one in 4 of 7. "], "members": [{"member": "Al", "note": "F* + AlCl₃ → Cl* + AlFCl₂. Al goes to a terminal F that isn't bonded to that Al atom. In r²SCAN+rVV10 this path's own products lie 1.1 eV above the saddle. It's on the prepared surface, which can rebuild to a lower form. Its own record lists a doubt. It counts from the gas bound at another site.", "r²SCAN+rVV10": 0.87, "HSE06-D3(BJ)": 0.98, "rev-vdW-DF2": 0.84, "RPBE": 0.89, "ωB97M-V": 0.85}, {"member": "B", "note": "F* + BCl₃ → Cl* + BFCl₂. B goes to a terminal F of the same Al atom. Another pose relaxed to a reacted state, so there may be an easier way. It's on the prepared surface, which can rebuild to a lower form. Its own record lists a doubt.", "r²SCAN+rVV10": 0.22, "HSE06-D3(BJ)": 0.24, "rev-vdW-DF2": 0.24, "RPBE": 0.32, "ωB97M-V": 0.2}, {"member": "Ga", "note": "F* + GaCl₃ → Cl* + GaFCl₂. Ga goes to a terminal F of the same Al atom. The Ga–F bond is already made at the path's start, and its forming may have a barrier. In r²SCAN+rVV10 this path's own products lie 1.1 eV above the saddle. No path was converged up to one of its minima, so a higher saddle may lie there. In r²SCAN+rVV10 another proposed path, which wasn't followed, has a saddle 0.3 eV lower. It's on the prepared surface, which can rebuild to a lower form. Its own record lists a doubt.", "r²SCAN+rVV10": 1.06, "HSE06-D3(BJ)": 1.1, "rev-vdW-DF2": 0.99, "RPBE": 1.0, "ωB97M-V": 1.04}], "agreement": {"margin": 0.03, "all methods but RPBE": {"on_each_member's_sign": {"agree": 3, "disagree": 0}, "on_each_pair's_order": {"agree": 3, "disagree": 0}}, "all methods": {"on_each_member's_sign": {"agree": 3, "disagree": 0}, "on_each_pair's_order": {"agree": 3, "disagree": 0}}, "HSE06-D3(BJ) against r²SCAN+rVV10": {"on_each_member's_sign": {"agree": 3, "disagree": 0}, "on_each_pair's_order": {"agree": 3, "disagree": 0}, "mean_difference": 0.0567, "mean_absolute_difference_as_percent_of_the_mean_size": 7.9, "mean_absolute_difference_in_changes_between_members_as_percent_of_their_mean_size": 10.7}, "rev-vdW-DF2 against r²SCAN+rVV10": {"on_each_member's_sign": {"agree": 3, "disagree": 0}, "on_each_pair's_order": {"agree": 3, "disagree": 0}, "mean_difference": -0.0267, "mean_absolute_difference_as_percent_of_the_mean_size": 5.6, "mean_absolute_difference_in_changes_between_members_as_percent_of_their_mean_size": 10.7}, "ωB97M-V against r²SCAN+rVV10": {"on_each_member's_sign": {"agree": 3, "disagree": 0}, "on_each_pair's_order": {"agree": 3, "disagree": 0}, "mean_difference": -0.02, "mean_absolute_difference_as_percent_of_the_mean_size": 2.8, "mean_absolute_difference_in_changes_between_members_as_percent_of_their_mean_size": 0.0}, "RPBE against r²SCAN+rVV10": {"on_each_member's_sign": {"agree": 3, "disagree": 0}, "on_each_pair's_order": {"agree": 3, "disagree": 0}, "mean_difference": 0.02, "mean_absolute_difference_as_percent_of_the_mean_size": 8.4, "mean_absolute_difference_in_changes_between_members_as_percent_of_their_mean_size": 19.0}}}, {"quantity": "the largest rise on the whole way from the reactants to the products, any desorption included, in eV", "methods_and_checks": ["A model of a step in thermal atomic layer etching. Materials and reagents are varied systematically, so this pair needn't be a known or workable etch. A star marks what is bound to the surface. Each gas is the one written molecule, though some would condense or form dimers, as those of Al and Ga do strongly. Plane-wave PAW DFT on slabs in the DFT code, with no zero-point terms. A learned potential proposed the structures, r²SCAN+rVV10 converged them, and any other method is a single point on those. This sort missed our check against the temperatures at which chlorosilanes begin to exchange Cl for F on fluoride powders, which tests only an order. Over 14 cases, the path's highest point over the free reagent in r²SCAN+rVV10 put 16 of 22 like pairs (73%) in the measured order, where the mark was 75% and chance gives 50%. No other reagent or sort of surface was tested. Si(CH₃)₄, which doesn't react, lay above SiCl₄ on 5 of the 5 fluorides that have both values, where the mark was 5 of 6. No single step's measured barrier was found. RPBE has no dispersion term, so can put a state that dispersion binds, as it does a large adsorbed molecule, far too high. The methods' agreement is therefore also counted without it. A search with twice the effort and another seed led DFT to a highest saddle or a product over 0.1 eV lower in 8 of 28 repeated cases (by up to 1.19 eV), and to another sort of outcome in 3. On bare oxides alone, it found a lower one in 4 of 7. "], "members": [{"member": "Al", "note": "F* + AlCl₃ → Cl* + AlFCl₂. Al goes to a terminal F that isn't bonded to that Al atom. In r²SCAN+rVV10 this path's own products lie 1.1 eV above the saddle. It's on the prepared surface, which can rebuild to a lower form. Its own record lists a doubt. It counts from the gas bound at another site.", "r²SCAN+rVV10": 2.01, "HSE06-D3(BJ)": 2.03, "rev-vdW-DF2": 1.7, "RPBE": 0.99, "ωB97M-V": 1.95}, {"member": "B", "note": "F* + BCl₃ → Cl* + BFCl₂. B goes to a terminal F of the same Al atom. Another pose relaxed to a reacted state, so there may be an easier way. It's on the prepared surface, which can rebuild to a lower form. Its own record lists a doubt.", "r²SCAN+rVV10": 0.49, "HSE06-D3(BJ)": 0.48, "rev-vdW-DF2": 0.4, "RPBE": 0.48, "ωB97M-V": 0.49}, {"member": "Ga", "note": "F* + GaCl₃ → Cl* + GaFCl₂. Ga goes to a terminal F of the same Al atom. The Ga–F bond is already made at the path's start, and its forming may have a barrier. In r²SCAN+rVV10 this path's own products lie 1.1 eV above the saddle. No path was converged up to one of its minima, so a higher saddle may lie there. In r²SCAN+rVV10 another proposed path, which wasn't followed, has a saddle 0.3 eV lower. It's on the prepared surface, which can rebuild to a lower form. Its own record lists a doubt.", "r²SCAN+rVV10": 2.14, "HSE06-D3(BJ)": 2.14, "rev-vdW-DF2": 1.8, "RPBE": 1.02, "ωB97M-V": 2.09}], "agreement": {"margin": 0.03, "all methods but RPBE": {"on_each_member's_sign": {"agree": 3, "disagree": 0}, "on_each_pair's_order": {"agree": 3, "disagree": 0}}, "all methods": {"on_each_member's_sign": {"agree": 3, "disagree": 0}, "on_each_pair's_order": {"agree": 2, "disagree": 0, "too_close_to_tell": 1}}, "HSE06-D3(BJ) against r²SCAN+rVV10": {"on_each_member's_sign": {"agree": 3, "disagree": 0}, "on_each_pair's_order": {"agree": 3, "disagree": 0}, "mean_difference": 0.00333, "mean_absolute_difference_as_percent_of_the_mean_size": 0.6, "mean_absolute_difference_in_changes_between_members_as_percent_of_their_mean_size": 1.8}, "rev-vdW-DF2 against r²SCAN+rVV10": {"on_each_member's_sign": {"agree": 3, "disagree": 0}, "on_each_pair's_order": {"agree": 3, "disagree": 0}, "mean_difference": -0.247, "mean_absolute_difference_as_percent_of_the_mean_size": 15.9, "mean_absolute_difference_in_changes_between_members_as_percent_of_their_mean_size": 15.2}, "ωB97M-V against r²SCAN+rVV10": {"on_each_member's_sign": {"agree": 3, "disagree": 0}, "on_each_pair's_order": {"agree": 3, "disagree": 0}, "mean_difference": -0.0367, "mean_absolute_difference_as_percent_of_the_mean_size": 2.4, "mean_absolute_difference_in_changes_between_members_as_percent_of_their_mean_size": 3.6}, "RPBE against r²SCAN+rVV10": {"on_each_member's_sign": {"agree": 3, "disagree": 0}, "on_each_pair's_order": {"agree": 2, "disagree": 0, "too_close_to_tell": 1}, "mean_difference": -0.717, "mean_absolute_difference_as_percent_of_the_mean_size": 46.3, "mean_absolute_difference_in_changes_between_members_as_percent_of_their_mean_size": 67.3}}}, {"quantity": "the saddle's energy from the gas, in eV", "methods_and_checks": ["A model of a step in thermal atomic layer etching. Materials and reagents are varied systematically, so this pair needn't be a known or workable etch. A star marks what is bound to the surface. Each gas is the one written molecule, though some would condense or form dimers, as those of Al and Ga do strongly. Plane-wave PAW DFT on slabs in the DFT code, with no zero-point terms. A learned potential proposed the structures, r²SCAN+rVV10 converged them, and any other method is a single point on those. This sort missed our check against the temperatures at which chlorosilanes begin to exchange Cl for F on fluoride powders, which tests only an order. Over 14 cases, the path's highest point over the free reagent in r²SCAN+rVV10 put 16 of 22 like pairs (73%) in the measured order, where the mark was 75% and chance gives 50%. No other reagent or sort of surface was tested. Si(CH₃)₄, which doesn't react, lay above SiCl₄ on 5 of the 5 fluorides that have both values, where the mark was 5 of 6. No single step's measured barrier was found. RPBE has no dispersion term, so can put a state that dispersion binds, as it does a large adsorbed molecule, far too high. The methods' agreement is therefore also counted without it. A search with twice the effort and another seed led DFT to a highest saddle or a product over 0.1 eV lower in 8 of 28 repeated cases (by up to 1.19 eV), and to another sort of outcome in 3. On bare oxides alone, it found a lower one in 4 of 7. "], "members": [{"member": "Al", "note": "F* + AlCl₃ → Cl* + AlFCl₂. Al goes to a terminal F that isn't bonded to that Al atom. In r²SCAN+rVV10 this path's own products lie 1.1 eV above the saddle. It's on the prepared surface, which can rebuild to a lower form. Its own record lists a doubt.", "r²SCAN+rVV10": -1.14, "HSE06-D3(BJ)": -1.09, "rev-vdW-DF2": -0.86, "RPBE": -0.03, "ωB97M-V": -1.12}, {"member": "B", "note": "F* + BCl₃ → Cl* + BFCl₂. B goes to a terminal F of the same Al atom. Another pose relaxed to a reacted state, so there may be an easier way. It's on the prepared surface, which can rebuild to a lower form. Its own record lists a doubt.", "r²SCAN+rVV10": -0.3, "HSE06-D3(BJ)": -0.3, "rev-vdW-DF2": -0.17, "RPBE": 0.48, "ωB97M-V": -0.33}, {"member": "Ga", "note": "F* + GaCl₃ → Cl* + GaFCl₂. Ga goes to a terminal F of the same Al atom. The Ga–F bond is already made at the path's start, and its forming may have a barrier. In r²SCAN+rVV10 this path's own products lie 1.1 eV above the saddle. No path was converged up to one of its minima, so a higher saddle may lie there. In r²SCAN+rVV10 another proposed path, which wasn't followed, has a saddle 0.3 eV lower. It's on the prepared surface, which can rebuild to a lower form. Its own record lists a doubt.", "r²SCAN+rVV10": -0.5, "HSE06-D3(BJ)": -0.49, "rev-vdW-DF2": -0.22, "RPBE": 0.59, "ωB97M-V": -0.48}], "agreement": {"margin": 0.03, "all methods but RPBE": {"on_each_member's_sign": {"agree": 3, "disagree": 0}, "on_each_pair's_order": {"agree": 3, "disagree": 0}}, "all methods": {"on_each_member's_sign": {"agree": 0, "disagree": 2, "too_close_to_tell": 1}, "on_each_pair's_order": {"agree": 2, "disagree": 1}}, "HSE06-D3(BJ) against r²SCAN+rVV10": {"on_each_member's_sign": {"agree": 3, "disagree": 0}, "on_each_pair's_order": {"agree": 3, "disagree": 0}, "mean_difference": 0.02, "mean_absolute_difference_as_percent_of_the_mean_size": 3.1, "mean_absolute_difference_in_changes_between_members_as_percent_of_their_mean_size": 6.0}, "rev-vdW-DF2 against r²SCAN+rVV10": {"on_each_member's_sign": {"agree": 3, "disagree": 0}, "on_each_pair's_order": {"agree": 3, "disagree": 0}, "mean_difference": 0.23, "mean_absolute_difference_as_percent_of_the_mean_size": 35.6, "mean_absolute_difference_in_changes_between_members_as_percent_of_their_mean_size": 17.9}, "ωB97M-V against r²SCAN+rVV10": {"on_each_member's_sign": {"agree": 3, "disagree": 0}, "on_each_pair's_order": {"agree": 3, "disagree": 0}, "mean_difference": 0.00333, "mean_absolute_difference_as_percent_of_the_mean_size": 3.6, "mean_absolute_difference_in_changes_between_members_as_percent_of_their_mean_size": 6.0}, "RPBE against r²SCAN+rVV10": {"on_each_member's_sign": {"agree": 0, "disagree": 2, "too_close_to_tell": 1}, "on_each_pair's_order": {"agree": 2, "disagree": 1}, "mean_difference": 0.993, "mean_absolute_difference_as_percent_of_the_mean_size": 153.6, "mean_absolute_difference_in_changes_between_members_as_percent_of_their_mean_size": 39.3}}}, {"quantity": "the adsorption energy, in eV", "methods_and_checks": ["A model of a step in thermal atomic layer etching. Materials and reagents are varied systematically, so this pair needn't be a known or workable etch. A star marks what is bound to the surface. Each gas is the one written molecule, though some would condense or form dimers, as those of Al and Ga do strongly. Plane-wave PAW DFT on slabs in the DFT code, with no zero-point terms. A learned potential proposed the structures, r²SCAN+rVV10 converged them, and any other method is a single point on those. This sort missed our check against the temperatures at which chlorosilanes begin to exchange Cl for F on fluoride powders, which tests only an order. Over 14 cases, the path's highest point over the free reagent in r²SCAN+rVV10 put 16 of 22 like pairs (73%) in the measured order, where the mark was 75% and chance gives 50%. No other reagent or sort of surface was tested. Si(CH₃)₄, which doesn't react, lay above SiCl₄ on 5 of the 5 fluorides that have both values, where the mark was 5 of 6. No single step's measured barrier was found. RPBE has no dispersion term, so can put a state that dispersion binds, as it does a large adsorbed molecule, far too high. The methods' agreement is therefore also counted without it. A search with twice the effort and another seed led DFT to a highest saddle or a product over 0.1 eV lower in 8 of 28 repeated cases (by up to 1.19 eV), and to another sort of outcome in 3. On bare oxides alone, it found a lower one in 4 of 7. "], "members": [{"member": "Al", "note": "F* + AlCl₃ → Cl* + AlFCl₂. The gas is bound as an adduct, by its Al to the surface's F. It's on the prepared surface, which can rebuild to a lower form. Its own record lists a doubt.", "r²SCAN+rVV10": -2.01, "HSE06-D3(BJ)": -2.06, "rev-vdW-DF2": -1.7, "RPBE": -0.92, "ωB97M-V": -1.97}, {"member": "B", "note": "F* + BCl₃ → Cl* + BFCl₂. The gas is bound as an adduct, by its B to the surface's F. It's on the prepared surface, which can rebuild to a lower form. Its own record lists a doubt.", "r²SCAN+rVV10": -0.57, "HSE06-D3(BJ)": -0.59, "rev-vdW-DF2": -0.4, "RPBE": 0.24, "ωB97M-V": -0.55}, {"member": "Ga", "note": "F* + GaCl₃ → Cl* + GaFCl₂. The gas is bound as an adduct, by its Ga to the surface's F. It's on the prepared surface, which can rebuild to a lower form. Its own record lists a doubt.", "r²SCAN+rVV10": -1.55, "HSE06-D3(BJ)": -1.59, "rev-vdW-DF2": -1.22, "RPBE": -0.4, "ωB97M-V": -1.52}], "agreement": {"margin": 0.03, "all methods but RPBE": {"on_each_member's_sign": {"agree": 3, "disagree": 0}, "on_each_pair's_order": {"agree": 3, "disagree": 0}}, "all methods": {"on_each_member's_sign": {"agree": 2, "disagree": 1}, "on_each_pair's_order": {"agree": 3, "disagree": 0}}, "HSE06-D3(BJ) against r²SCAN+rVV10": {"on_each_member's_sign": {"agree": 3, "disagree": 0}, "on_each_pair's_order": {"agree": 3, "disagree": 0}, "mean_difference": -0.0367, "mean_absolute_difference_as_percent_of_the_mean_size": 2.7, "mean_absolute_difference_in_changes_between_members_as_percent_of_their_mean_size": 2.1}, "rev-vdW-DF2 against r²SCAN+rVV10": {"on_each_member's_sign": {"agree": 3, "disagree": 0}, "on_each_pair's_order": {"agree": 3, "disagree": 0}, "mean_difference": 0.27, "mean_absolute_difference_as_percent_of_the_mean_size": 19.6, "mean_absolute_difference_in_changes_between_members_as_percent_of_their_mean_size": 11.1}, "ωB97M-V against r²SCAN+rVV10": {"on_each_member's_sign": {"agree": 3, "disagree": 0}, "on_each_pair's_order": {"agree": 3, "disagree": 0}, "mean_difference": 0.03, "mean_absolute_difference_as_percent_of_the_mean_size": 2.2, "mean_absolute_difference_in_changes_between_members_as_percent_of_their_mean_size": 1.4}, "RPBE against r²SCAN+rVV10": {"on_each_member's_sign": {"agree": 2, "disagree": 1}, "on_each_pair's_order": {"agree": 3, "disagree": 0}, "mean_difference": 1.02, "mean_absolute_difference_as_percent_of_the_mean_size": 73.8, "mean_absolute_difference_in_changes_between_members_as_percent_of_their_mean_size": 23.6}}}, {"quantity": "the reaction energy, in eV", "methods_and_checks": ["A model of a step in thermal atomic layer etching. Materials and reagents are varied systematically, so this pair needn't be a known or workable etch. A star marks what is bound to the surface. Each gas is the one written molecule, though some would condense or form dimers, as those of Al and Ga do strongly. Plane-wave PAW DFT on slabs in the DFT code, with no zero-point terms. A learned potential proposed the structures, r²SCAN+rVV10 converged them, and any other method is a single point on those. This sort missed our check against the temperatures at which chlorosilanes begin to exchange Cl for F on fluoride powders, which tests only an order. Over 14 cases, the path's highest point over the free reagent in r²SCAN+rVV10 put 16 of 22 like pairs (73%) in the measured order, where the mark was 75% and chance gives 50%. No other reagent or sort of surface was tested. Si(CH₃)₄, which doesn't react, lay above SiCl₄ on 5 of the 5 fluorides that have both values, where the mark was 5 of 6. No single step's measured barrier was found. RPBE has no dispersion term, so can put a state that dispersion binds, as it does a large adsorbed molecule, far too high. The methods' agreement is therefore also counted without it. A search with twice the effort and another seed led DFT to a highest saddle or a product over 0.1 eV lower in 8 of 28 repeated cases (by up to 1.19 eV), and to another sort of outcome in 3. On bare oxides alone, it found a lower one in 4 of 7. "], "members": [{"member": "Al", "note": "F* + AlCl₃ → Cl* + AlFCl₂. It's on the prepared surface, which can rebuild to a lower form. Its own record lists a doubt.", "r²SCAN+rVV10": 0.0, "HSE06-D3(BJ)": -0.03, "rev-vdW-DF2": 0.0, "RPBE": 0.07, "ωB97M-V": -0.02}, {"member": "B", "note": "F* + BCl₃ → Cl* + BFCl₂. It's on the prepared surface, which can rebuild to a lower form. Its own record lists a doubt.", "r²SCAN+rVV10": -0.37, "HSE06-D3(BJ)": -0.42, "rev-vdW-DF2": -0.31, "RPBE": -0.25, "ωB97M-V": -0.41}, {"member": "Ga", "note": "F* + GaCl₃ → Cl* + GaFCl₂. It's on the prepared surface, which can rebuild to a lower form. Its own record lists a doubt.", "r²SCAN+rVV10": 0.58, "HSE06-D3(BJ)": 0.55, "rev-vdW-DF2": 0.58, "RPBE": 0.62, "ωB97M-V": 0.57}], "agreement": {"margin": 0.03, "all methods but RPBE": {"on_each_member's_sign": {"agree": 2, "disagree": 0, "too_close_to_tell": 1}, "on_each_pair's_order": {"agree": 3, "disagree": 0}}, "all methods": {"on_each_member's_sign": {"agree": 2, "disagree": 0, "too_close_to_tell": 1}, "on_each_pair's_order": {"agree": 3, "disagree": 0}}, "HSE06-D3(BJ) against r²SCAN+rVV10": {"on_each_member's_sign": {"agree": 2, "disagree": 0, "too_close_to_tell": 1}, "on_each_pair's_order": {"agree": 3, "disagree": 0}, "mean_difference": -0.0367, "mean_absolute_difference_as_percent_of_the_mean_size": 11.6, "mean_absolute_difference_in_changes_between_members_as_percent_of_their_mean_size": 2.1}, "rev-vdW-DF2 against r²SCAN+rVV10": {"on_each_member's_sign": {"agree": 2, "disagree": 0, "too_close_to_tell": 1}, "on_each_pair's_order": {"agree": 3, "disagree": 0}, "mean_difference": 0.02, "mean_absolute_difference_as_percent_of_the_mean_size": 6.3, "mean_absolute_difference_in_changes_between_members_as_percent_of_their_mean_size": 6.3}, "ωB97M-V against r²SCAN+rVV10": {"on_each_member's_sign": {"agree": 2, "disagree": 0, "too_close_to_tell": 1}, "on_each_pair's_order": {"agree": 3, "disagree": 0}, "mean_difference": -0.0233, "mean_absolute_difference_as_percent_of_the_mean_size": 7.4, "mean_absolute_difference_in_changes_between_members_as_percent_of_their_mean_size": 3.2}, "RPBE against r²SCAN+rVV10": {"on_each_member's_sign": {"agree": 2, "disagree": 0, "too_close_to_tell": 1}, "on_each_pair's_order": {"agree": 3, "disagree": 0}, "mean_difference": 0.0767, "mean_absolute_difference_as_percent_of_the_mean_size": 24.2, "mean_absolute_difference_in_changes_between_members_as_percent_of_their_mean_size": 8.4}}}]}